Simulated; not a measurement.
{"material": "amorphous SiO₂/largely crystalline HfO₂ with an oxide layer of 50% Po and 50% Y, at 3.6×10¹⁴ cations/cm²", "family": "thinner and thicker dipole layers between amorphous silica and largely crystalline hafnia", "design": {"dopant": "Y", "codopant": "Po", "share": 50, "cations": 4}, "added_cations_1e14_per_cm2": {"Po": 1.81, "Y": 1.81}, "method": "Learned potentials made this structure. NEP89 quenched the two films, and PET-MAD relaxed them, and then, with every mass set to 25 u, melted the middle of the stack at 5000 K, held it at 3200 K for 4.5 ps, cooled it to 1400 K in 9 ps and then to 100 K, and relaxed it. r²SCAN at 500 eV (PAW, Γ point, dipole correction) then relaxed it for up to 12 steps, towards 0.12 eV/Å. Atoms tagged 0 stayed where the potentials put them, and those tagged 2 moved as one body. The undoped stacks' and crystalline oxides' values were calculated beforehand in the DFT code, with the same PAW files. A threshold shift is the vacuum step of a blank, which is the same stack with a layer of HfO₂, less this stack's. The blank's layer has as many cations as this one. What HSE06 adds to the blank is taken from a blank with eight. No cell was tested for whether bonds still join the silica to the hafnia.", "check_against_measurements": "At this dose the method failed its check. With La, Al and Y, mean shifts from the blank were 0.165 V off, where predicting no shift gives 0.166, though the three came out in the measured order. From the stack with no layer, which wasn't the check's zero, they were 0.05 V off. The measured values were interpolated or scaled from other doses, and the other elements and quantities are unchecked at this one. No measured shift was compared for Po. Measured with Y alone, in other stacks: −0.14 V for 0.1 nm of its oxide, and −0.22 V for 0.7 nm (Zheng et al., IEEE Transactions on Electron Devices, 2022).", "limits": "There is no silicon channel, gate metal or fixed charge, and the layer was put at the interface by hand. The potentials have no explicit long-range electrostatics. PET-MAD's energies favour large dipoles more than r²SCAN's do, so it probably exaggerates differences between layers. The slab's free faces can set its gap. The melt's height is fixed by an assumed volume for each oxide, which the added thickness mostly repeats.", "note": "This is one small glass. Its step scatters from glass to glass by 0.6 to 1.2 V, depending on the layer, so only the mean of many is a prediction. A state's shares are as the DFT code divides it among the atoms, and another division would give other shares.", "zero_of_the_shifts": "The blank only adds HfO₂ to HfO₂, which should shift nothing, yet its vacuum step lies 0.21 ± 0.05 V from that of the stack with no layer, for an unknown cause. So the zero of these shifts is unsure by about that much, and those from the blank were mostly more negative than the measured ones.", "threshold_shift_of_all_cells_V": {"mean": -0.517, "standard_error": 0.073, "cells": 127, "mean_from_the_stack_with_no_layer": -0.297}, "r2SCAN": {"vacuum_step_hafnia_less_silica_eV": -0.524, "slab_gap_eV": 3.317, "highest_filled_state_shares": {"Si": 0.0, "O": 0.91, "Hf": 0.03, "Po": 0.02, "Y": 0.04}, "lowest_empty_state_shares": {"Si": 0.02, "O": 0.47, "Hf": 0.06, "Po": 0.45, "Y": 0.01}, "threshold_shift_V": -0.407, "largest_force_left_eV_per_angstrom": 0.052, "dopants": {"Po": {"effective_coordination_number": 3.51, "oxygen_bond_angstrom": 2.085, "share_of_its_oxygens_on_Si": 0.33, "share_of_its_oxygens_on_Hf": 0.5}, "Y": {"effective_coordination_number": 5.57, "oxygen_bond_angstrom": 2.267, "share_of_its_oxygens_on_Si": 0.08, "share_of_its_oxygens_on_Hf": 1.0}}, "Si_O_Si_bridges": 46, "oxygens_on_one_Si": 4, "O_O_bonds": 0}, "structure_from_the_learned_potentials": {"cell_angstrom": [10.5, 10.5, 28.0], "elements": "Si O Si O O Si Si O Si O O O O Si O Si O O O O Si O Si O O Si Si Si O O O O Si O O Si O O O Si O O O Si O Si O O O O O O O Si Si O O O O O O O Si Si Si O Si O O Si O O O Hf O O O Hf Hf O Hf O O O O O O O O O O Hf O O O Hf O O O Hf O O O O O Hf O O O Hf O Hf O Hf Hf O Hf O O O O O Hf Hf O Hf Hf O O O Hf O Hf Hf O O Hf O O O Hf O Hf Hf O Po Y O O Y O O Po O O", "tags": "00001100011011111111101000011110101011010100110101001100111000000000110012211121221212212221111111212211222122122122121112221111221221122122211111111111111", "positions_angstrom": [[4.75, 7.036, 8.739], [2.42, 5.132, 5.993], [0.911, 1.338, 6.258], [9.968, 1.146, 5.489], [7.967, 10.459, 11.866], [7.418, 5.72, 9.404], [4.015, 5.354, 6.371], [6.361, 6.863, 8.949], [9.177, 10.267, 5.922], [10.29, 7.857, 10.029], [5.363, 0.96, 11.954], [8.077, 5.046, 8.092], [2.36, 4.164, 15.316], [3.971, 0.859, 11.081], [6.874, 4.396, 10.167], [0.255, 7.938, 11.604], [3.565, 4.929, 10.26], [9.917, 6.822, 12.496], [4.446, 0.992, 9.523], [2.08, 8.89, 9.391], [2.1, 4.777, 9.454], [4.184, 5.686, 7.98], [2.942, 8.501, 10.709], [8.884, 2.545, 8.204], [4.571, 6.675, 5.583], [6.017, 2.934, 6.346], [1.333, 4.062, 6.587], [6.912, 1.09, 11.462], [1.878, 7.698, 11.68], [7.844, 4.988, 12.601], [3.425, 9.87, 11.394], [9.097, 10.41, 7.562], [1.888, 3.283, 11.94], [2.568, 8.235, 5.602], [2.825, 1.953, 11.564], [8.727, 3.839, 7.23], [10.41, 9.437, 12.01], [6.999, 1.139, 9.842], [7.56, 3.459, 6.141], [8.288, 6.527, 12.177], [10.188, 4.301, 6.593], [7.491, 2.496, 12.021], [1.618, 2.688, 5.752], [0.97, 7.788, 8.955], [1.557, 6.258, 9.095], [9.574, 0.285, 11.704], [4.386, 8.223, 7.679], [2.965, 4.345, 12.64], [6.209, 0.022, 7.598], [9.808, 0.805, 10.105], [0.701, 8.116, 7.42], [10.209, 9.089, 5.402], [1.268, 3.949, 10.6], [4.174, 5.015, 11.774], [6.171, 10.5, 5.968], [0.667, 1.459, 7.858], [8.247, 6.497, 10.55], [5.348, 3.923, 12.039], [4.137, 7.547, 10.152], [5.818, 1.536, 5.506], [7.659, 10.104, 5.392], [1.819, 3.884, 8.108], [4.148, 8.184, 6.056], [5.887, 1.155, 8.707], [1.2, 8.951, 6.116], [4.926, 4.071, 5.953], [9.696, 1.158, 8.448], [5.078, 9.391, 5.466], [9.936, 1.574, 16.46], [6.937, 3.967, 11.724], [1.77, 10.483, 6.128], [5.759, 2.565, 7.916], [9.93, 1.155, 13.03], [4.363, 2.407, 22.184], [0.362, 9.411, 20.596], [6.809, 4.192, 18.861], [1.925, 9.378, 16.957], [5.496, 9.378, 18.484], [7.029, 7.657, 21.081], [1.673, 2.517, 17.345], [4.365, 5.906, 22.183], [3.22, 0.658, 22.606], [9.461, 9.15, 16.892], [5.662, 7.656, 22.553], [9.523, 0.543, 18.813], [0.365, 5.909, 20.595], [5.613, 9.41, 20.597], [9.506, 3.832, 15.228], [0.41, 4.157, 22.55], [8.139, 2.407, 20.792], [8.141, 5.908, 20.79], [2.792, 4.234, 17.453], [1.489, 5.818, 16.995], [6.776, 7.581, 18.969], [4.326, 4.073, 18.764], [5.428, 5.912, 18.403], [5.263, 4.534, 14.751], [1.556, 0.572, 18.875], [8.469, 4.158, 22.603], [0.167, 5.941, 18.514], [5.61, 2.408, 20.597], [3.221, 7.658, 22.605], [0.847, 3.313, 13.14], [1.468, 7.602, 18.912], [0.36, 2.406, 20.593], [9.614, 2.406, 22.18], [3.218, 4.158, 22.608], [4.03, 5.789, 16.934], [5.66, 4.156, 22.553], [9.617, 9.406, 22.184], [6.727, 0.738, 18.937], [9.614, 5.906, 22.181], [0.413, 0.658, 22.552], [8.226, 4.264, 16.779], [1.778, 4.158, 21.08], [2.891, 9.408, 20.793], [2.615, 0.777, 17.017], [5.613, 5.907, 20.596], [9.451, 7.591, 18.89], [4.152, 2.614, 16.623], [1.487, 4.308, 19.042], [8.471, 0.659, 22.608], [4.365, 9.408, 22.182], [7.028, 0.658, 21.082], [4.627, 6.395, 12.479], [0.307, 9.305, 18.439], [8.159, 7.648, 17.378], [9.43, 6.135, 16.674], [2.888, 2.408, 20.795], [2.892, 5.906, 20.793], [5.65, 2.492, 18.357], [5.661, 0.659, 22.555], [1.777, 0.657, 21.078], [2.814, 7.501, 16.498], [4.368, 0.498, 17.962], [8.14, 9.408, 20.799], [1.78, 7.657, 21.079], [4.306, 7.858, 18.214], [8.471, 7.655, 22.607], [0.412, 7.659, 22.551], [7.027, 4.157, 21.079], [6.885, 5.94, 16.865], [0.168, 2.078, 14.627], [0.083, 2.222, 18.498], [2.041, 1.328, 15.058], [3.874, 3.051, 14.588], [8.157, 0.495, 17.135], [7.077, 2.537, 16.856], [1.702, 7.282, 14.918], [0.56, 5.572, 14.916], [9.528, 4.004, 18.257], [7.353, 7.502, 13.017], [5.651, 6.607, 14.319], [4.36, 7.898, 15.177], [6.802, 9.211, 16.956]]}, "structure_after_r2SCAN": {"cell_angstrom": [10.5, 10.5, 28.0], "elements": "Si O Si O O Si Si O Si O O O O Si O Si O O O O Si O Si O O Si Si Si O O O O Si O O Si O O O Si O O O Si O Si O O O O O O O Si Si O O O O O O O Si Si Si O Si O O Si O O O Hf O O O Hf Hf O Hf O O O O O O O O O O Hf O O O Hf O O O Hf O O O O O Hf O O O Hf O Hf O Hf Hf O Hf O O O O O Hf Hf O Hf Hf O O O Hf O Hf Hf O O Hf O O O Hf O Hf Hf O Po Y O O Y O O Po O O", "tags": "00001100011011111111101000011110101011010100110101001100111000000000110012211121221212212221111111212211222122122122121112221111221221122122211111111111111", "positions_angstrom": [[4.75, 7.036, 8.739], [2.42, 5.132, 5.993], [0.911, 1.338, 6.258], [9.968, 1.146, 5.489], [7.94, 10.372, 11.829], [7.413, 5.711, 9.413], [4.015, 5.354, 6.371], [6.361, 6.863, 8.949], [9.177, 10.267, 5.922], [10.274, 7.703, 10.002], [5.349, 0.9, 11.919], [8.077, 5.046, 8.092], [2.423, 3.674, 15.004], [3.956, 0.802, 11.037], [6.918, 4.355, 10.145], [0.231, 7.78, 11.582], [3.582, 4.877, 10.188], [9.927, 6.636, 12.463], [4.444, 0.932, 9.489], [2.027, 8.915, 9.434], [2.116, 4.795, 9.42], [4.184, 5.686, 7.98], [2.914, 8.467, 10.722], [8.884, 2.545, 8.204], [4.571, 6.675, 5.583], [6.017, 2.934, 6.346], [1.333, 4.062, 6.587], [6.906, 1.029, 11.445], [1.862, 7.617, 11.658], [7.788, 4.895, 12.602], [3.413, 9.827, 11.406], [9.097, 10.41, 7.562], [1.867, 3.244, 11.83], [2.568, 8.235, 5.602], [2.801, 1.905, 11.46], [8.727, 3.839, 7.23], [10.306, 9.261, 11.959], [7.0, 1.135, 9.834], [7.56, 3.459, 6.141], [8.264, 6.436, 12.231], [10.188, 4.301, 6.593], [7.5, 2.419, 12.016], [1.618, 2.688, 5.752], [0.97, 7.788, 8.955], [1.632, 6.285, 9.039], [9.554, 0.15, 11.63], [4.386, 8.223, 7.679], [2.96, 4.257, 12.546], [6.209, 0.022, 7.598], [9.795, 0.728, 10.066], [0.701, 8.116, 7.42], [10.209, 9.089, 5.402], [1.24, 3.99, 10.54], [4.187, 4.903, 11.701], [6.171, 10.5, 5.968], [0.667, 1.459, 7.858], [8.165, 6.501, 10.609], [5.315, 3.741, 11.88], [4.112, 7.538, 10.139], [5.818, 1.536, 5.506], [7.659, 10.104, 5.392], [1.819, 3.884, 8.108], [4.148, 8.184, 6.056], [5.887, 1.155, 8.707], [1.2, 8.951, 6.116], [4.926, 4.071, 5.953], [9.696, 1.158, 8.448], [5.078, 9.391, 5.466], [10.01, 1.082, 16.131], [6.921, 3.875, 11.686], [1.77, 10.483, 6.128], [5.759, 2.565, 7.916], [10.012, 1.018, 12.894], [4.45, 1.956, 21.806], [0.45, 8.96, 20.217], [6.898, 3.762, 18.45], [1.914, 8.992, 16.612], [5.549, 8.936, 18.117], [7.116, 7.206, 20.703], [1.683, 2.083, 16.911], [4.453, 5.455, 21.804], [3.307, 0.207, 22.227], [9.507, 8.719, 16.532], [5.749, 7.205, 22.175], [9.558, 0.101, 18.45], [0.452, 5.458, 20.217], [5.7, 8.959, 20.219], [9.609, 3.428, 15.064], [0.497, 3.706, 22.172], [8.226, 1.956, 20.414], [8.228, 5.457, 20.412], [2.846, 3.779, 17.122], [1.487, 5.299, 16.639], [6.852, 7.149, 18.606], [4.402, 3.635, 18.415], [5.453, 5.501, 18.068], [5.321, 4.203, 14.52], [1.614, 0.172, 18.51], [8.556, 3.707, 22.225], [0.191, 5.472, 18.158], [5.698, 1.958, 20.218], [3.308, 7.207, 22.226], [0.782, 3.23, 12.981], [1.561, 7.141, 18.442], [0.447, 1.955, 20.214], [9.702, 1.955, 21.802], [3.306, 3.707, 22.23], [4.031, 5.381, 16.614], [5.748, 3.706, 22.174], [9.704, 8.956, 21.805], [6.784, 0.282, 18.545], [9.701, 5.455, 21.802], [0.5, 0.208, 22.174], [8.232, 3.852, 16.51], [1.865, 3.707, 20.701], [2.978, 8.958, 20.415], [2.675, 0.338, 16.642], [5.7, 5.456, 20.218], [9.533, 7.173, 18.544], [4.242, 2.174, 16.297], [1.544, 3.833, 18.679], [8.558, 0.208, 22.229], [4.452, 8.957, 21.804], [7.115, 0.207, 20.704], [4.735, 6.238, 12.386], [0.339, 8.892, 18.074], [8.224, 7.236, 17.04], [9.43, 5.702, 16.37], [2.975, 1.958, 20.416], [2.979, 5.456, 20.415], [5.722, 2.045, 17.991], [5.748, 0.208, 22.176], [1.865, 0.206, 20.7], [2.737, 7.075, 16.32], [4.416, 0.035, 17.588], [8.227, 8.957, 20.421], [1.867, 7.207, 20.701], [4.361, 7.391, 17.973], [8.558, 7.204, 22.229], [0.499, 7.208, 22.173], [7.114, 3.707, 20.701], [6.874, 5.557, 16.495], [0.371, 1.804, 14.486], [0.134, 1.771, 18.149], [2.233, 0.907, 14.684], [4.021, 2.683, 14.313], [8.194, 0.044, 16.73], [7.131, 2.093, 16.479], [1.725, 6.881, 14.672], [0.594, 5.168, 14.551], [9.577, 3.563, 17.949], [7.418, 7.376, 13.187], [5.652, 6.347, 14.32], [4.333, 7.629, 15.075], [6.834, 8.754, 16.575]]}, "run_times": ["melt and quench of 2 cells with the learned potential PET-MAD, 64 runs (155 atoms): 2,011 to 4,575 s each on 4 vCPUs (AMD EPYC, Intel Xeon).", "r²SCAN relaxation, 128 runs (155 atoms): 317 to 1,698 s each on 16 vCPUs (AMD EPYC, Intel Xeon).", "HSE06 single point, 4 runs (155 atoms): 602 to 861 s each on 16 vCPUs (AMD EPYC)."]}